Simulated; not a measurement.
{"material": "Ti₂Ga on 3C-SiC(001)", "family": "contacts to silicon carbide", "design": {"semiconductor": "3C-SiC", "face": "(001)", "contact": "Ti2Ga"}, "name": "Ti₂Ga on 3C-SiC(001)", "semiconductor": "3C-SiC", "semiconductor_face": "(001)", "contact": "Ti2Ga", "contact_structure": "relaxed from COD 1522382", "contact_space_group": "P6_3/mmc", "spin": "none, so any magnetic order is left out", "terminating_element": null, "segregated_element": null, "method": "Periodic cells of alternating semiconductor and contact, each with two interfaces and its own orientation of the contact, which takes the strain. The learned potential PET-MAD chose each cell's endings and arrangement. Our DFT code then relaxed all but the semiconductor's middle in r²SCAN (PAW, 480 eV). A barrier joins r²SCAN's Fermi level to the bulk's HSE06 band edges through the electrostatic potential in that middle, with spin–orbit coupling in the valence edge. It and the interface energy are means of the cell's two interfaces. The interface energy is against the bulk semiconductor and the strained contact, whose strain energy is the learned potential's, at the chemical potentials given, which are in the middle of any range that is left free, and against the pure element for any added atoms. That with no reservoir has each cell at the potentials that favour it least, of those that the two crystals allow. A relaxation has settled once its forces are under 0.12 eV/Å and the next step promises under 0.03 eV, or once they are under 0.35 eV/Å and two steps have gained under 0.03 eV.", "check_against_measurements": {"summary": "This method failed its comparison with measurements on such contacts. Against 8 published barriers of cleanly laid or reacted contacts on bare 6H-SiC, it was 0.39 eV off (root mean square), and 0.18 eV too high on average. Seven more, on oxygen-covered 3C-SiC, were 0.71 eV too low. Over all 15, the difference between two contacts was 0.51 eV off, which is worse than the 0.41 eV of predicting none, and had the right sign in only 12 of 23 pairs that differ by 0.2 eV or more. Most compounds, and interface energies, are unchecked. The calculated gaps are 0.11 to 0.14 eV under the measured ones in Hara's thesis (Kyoto University). So these values are this method's, and aren't known to be a real contact's.", "properties": {}}, "notes": ["with one cell, the barrier is that of the arrangement found, and another search could give a different one", "every interface is clean and at 0 K; the search lets the outer 3 to 4 Å of each crystal mix, which for a reactive metal can take up most or all of the contact, as that may be only 11 Å thick", "the search is short and can miss the lowest arrangement, and the barriers have no image lowering or band bending", "the k-mesh is shifted to leave out the zone's centre, so states at a band's very edge aren't sampled; a negative barrier means that the Fermi level lies in the band, and its size is rough", "VASP supplied the band edges' small steps from the k-mesh to the true extrema, and the spin–orbit shift"], "caution": "Some of these results are doubtful; see the notes after them.", "electron_barrier_eV": -0.14, "hole_barrier_eV": 2.36, "hse06_band_gap_eV": 2.22, "interface_energy_J_per_m2": 1.22, "interface_energy_with_no_reservoir_J_per_m2": 1.81, "values_are": "means over the cells", "cells_without_a_result": 0, "barrier_standard_error_eV": 0.27, "barrier_standard_error_is": "from the 0.27 eV by which such a contact's cells usually scatter", "chemical_potentials_against_the_elements_eV": {"Si": -0.36, "C": -0.36, "Ti": -0.35, "Ga": -0.69}, "cells": [{"contact_face": "(10-11)", "contact_strains_percent": [-2.6, -3.3], "area_angstrom2": 56.9, "formula": "C60Ga16Si54Ti38", "electron_barrier_eV": -0.14, "hole_barrier_eV": 2.36, "interface_energy_J_per_m2": 1.22, "k_mesh": [4, 4, 1], "largest_force_eV_per_angstrom": 0.056, "relaxation_settled": true, "thickest_mixed_layer_angstrom": 0.0, "contact_atoms": 54, "contact_atoms_over_3.6_angstrom_from_the_semiconductors": 30, "structure_from_the_learned_potential": {"lattice_angstrom": [[3.079, 6.157, 0.0], [-6.157, 6.157, 0.0], [-1.697, -1.7, 34.805]], "species": ["Ti", "Ti", "Ga", "Ga", "Ti", "Ti", "Ga", "Ga", "Ti", "Ti", "Ti", "Ti", "Ti", "Ti", "C", "C", "C", "C", "C", "C", "Si", "Si", "Si", "Si", "Si", "Si", "C", "C", "C", "C", "C", "C", "Si", "Si", "Si", "Si", "Si", "Si", "C", "C", "C", "C", "C", "C", "Si", "Si", "Si", "Si", "Si", "Si", "C", "C", "C", "C", "C", "C", "Si", "Si", "Si", "Si", "Si", "Si", "C", "C", "C", "C", "C", "C", "Si", "Si", "Si", "Si", "Si", "Si", "C", "C", "C", "C", "C", "C", "Si", "Si", "Si", "Si", "Si", "Si", "C", "C", "C", "C", "C", "C", "Si", "Si", "Si", "Si", "Si", "Si", "C", "C", "C", "C", "C", "C", "Si", "Si", "Si", "Si", "Si", "Si", "C", "C", "C", "C", "C", "C", "Si", "Si", "Si", "Si", "Si", "Si", "C", "C", "C", "C", "C", "C", "Ti", "Ti", "Ti", "Ti", "Ti", "Ti", "Ga", "Ga", "Ti", "Ti", "Ga", "Ga", "Ti", "Ti", "Ti", "Ti", "Ti", "Ti", "Ga", "Ga", "Ti", "Ti", "Ga", "Ga", "Ti", "Ti", "Ti", "Ti", "Ti", "Ti", "Ga", "Ga", "Ti", "Ti", "Ga", "Ga", "Ti", "Ti", "Ti", "Ti"], "cartesian_positions_angstrom": [[0.229, 7.919, -13.363], [-2.85, 10.998, -13.363], [-1.749, 9.018, -12.151], [1.329, 5.939, -12.151], [-4.594, 9.253, -11.925], [-1.516, 6.175, -11.925], [-4.402, 6.371, -11.91], [-1.323, 3.293, -11.91], [-0.058, 1.484, -10.365], [-3.137, 4.563, -10.365], [-3.038, 10.803, -10.34], [0.041, 7.724, -10.34], [-3.03, 7.725, -10.176], [0.049, 4.647, -10.176], [-1.537, 6.161, -9.453], [-4.615, 9.24, -9.453], [-1.555, 3.059, -9.368], [-4.634, 6.137, -9.368], [-1.523, 9.248, -9.342], [1.555, 6.17, -9.342], [-3.097, 6.119, -8.182], [-0.018, 3.04, -8.182], [-3.063, 9.28, -8.162], [0.016, 6.201, -8.162], [-0.001, 9.24, -8.155], [-0.001, 0.005, -8.155], [-3.081, 7.697, -7.116], [-0.003, 4.618, -7.115], [-3.074, 4.616, -7.068], [0.004, 1.538, -7.068], [-3.082, 10.787, -7.062], [-0.004, 7.708, -7.062], [-1.534, 4.621, -5.991], [1.53, 4.62, -5.991], [-4.611, 7.699, -5.991], [-1.549, 7.699, -5.991], [-4.617, 4.62, -5.977], [-1.538, 1.542, -5.977], [-1.537, 3.083, -4.907], [-1.539, 6.16, -4.91], [-1.543, 9.235, -4.906], [-4.616, 6.162, -4.907], [1.539, 3.08, -4.91], [1.536, 6.156, -4.907], [3.079, 6.157, -3.81], [0.0, 3.079, -3.81], [0.0, 6.157, -3.81], [0.0, 9.236, -3.81], [-3.079, 6.157, -3.81], [-3.079, 9.236, -3.81], [0.0, 1.539, -2.721], [0.0, 4.618, -2.721], [0.0, 7.696, -2.721], [-3.079, 4.618, -2.721], [-3.079, 7.696, -2.721], [-3.079, 10.775, -2.721], [-1.539, 10.775, -1.633], [-4.618, 7.696, -1.633], [1.539, 4.618, -1.633], [1.539, 7.696, -1.633], [-1.539, 4.618, -1.633], [-1.539, 7.696, -1.633], [-4.618, 6.157, -0.544], [1.539, 3.079, -0.544], [1.539, 6.157, -0.544], [-1.539, 3.079, -0.544], [-1.539, 6.157, -0.544], [-1.539, 9.236, -0.544], [0.0, 9.236, 0.544], [-3.079, 6.157, 0.544], [-3.079, 9.236, 0.544], [3.079, 6.157, 0.544], [0.0, 3.079, 0.544], [0.0, 6.157, 0.544], [-3.079, 4.618, 1.633], [-3.079, 7.696, 1.633], [-3.079, 10.775, 1.633], [0.0, 1.539, 1.633], [0.0, 4.618, 1.633], [0.0, 7.696, 1.633], [1.539, 7.696, 2.721], [-1.539, 4.618, 2.721], [-1.539, 7.696, 2.721], [-1.539, 10.775, 2.721], [-4.618, 7.696, 2.721], [1.539, 4.618, 2.721], [-1.539, 3.079, 3.81], [-1.539, 6.157, 3.81], [-1.539, 9.236, 3.81], [-4.618, 6.157, 3.81], [1.539, 3.079, 3.81], [1.539, 6.157, 3.81], [3.078, 6.157, 4.893], [0.001, 3.075, 4.893], [0.001, 6.154, 4.894], [-0.0, 9.236, 4.893], [-3.078, 6.153, 4.893], [-3.078, 9.234, 4.894], [-3.081, 7.691, 5.99], [0.003, 7.698, 5.99], [-3.075, 10.777, 5.991], [-0.002, 4.612, 5.991], [0.001, 1.537, 5.995], [-3.078, 4.615, 5.995], [-1.539, 7.69, 7.06], [1.54, 4.612, 7.061], [-1.538, 1.543, 7.074], [-4.617, 4.622, 7.074], [-4.617, 7.684, 7.075], [-1.538, 4.606, 7.076], [-1.548, 9.234, 8.146], [1.53, 6.156, 8.146], [-4.613, 9.226, 8.152], [-1.534, 6.147, 8.152], [-1.537, 3.074, 8.2], [-4.615, 6.154, 8.2], [-3.079, 9.232, 9.238], [-0.001, 6.153, 9.238], [-0.04, 9.213, 9.244], [3.038, 6.135, 9.244], [0.043, 3.091, 9.264], [-3.036, 6.169, 9.264], [-0.01, 7.676, 10.428], [-3.088, 10.754, 10.428], [-3.057, 7.708, 10.453], [0.022, 4.629, 10.453], [-0.001, 1.533, 10.538], [-3.079, 4.612, 10.538], [-1.567, 3.027, 11.262], [-4.645, 6.105, 11.262], [-1.565, 9.194, 11.426], [1.514, 6.116, 11.426], [-4.559, 9.294, 11.454], [-1.481, 6.216, 11.454], [-3.288, 7.477, 12.996], [-0.21, 4.398, 12.996], [-0.016, 1.513, 13.01], [-3.094, 4.591, 13.01], [0.223, 7.906, 13.245], [-2.855, 10.985, 13.245], [-1.764, 8.998, 14.45], [1.315, 5.92, 14.45], [-1.564, 6.127, 14.669], [1.515, 3.049, 14.669], [-1.372, 3.238, 14.928], [-4.45, 6.317, 14.928], [-3.371, 4.316, 16.094], [-0.292, 1.238, 16.094], [-3.136, 10.709, 16.328], [-0.057, 7.631, 16.328], [0.192, 4.804, 16.536], [-2.887, 7.882, 16.536], [-1.848, 5.842, 17.702], [1.231, 2.763, 17.702], [-4.693, 6.074, 17.945], [-1.615, 2.996, 17.945], [-1.384, 9.384, 18.192], [1.695, 6.306, 18.192], [-3.421, 10.425, 19.358], [-0.342, 7.346, 19.358], [-0.093, 4.517, 19.563], [-3.171, 7.595, 19.563], [-2.938, 4.752, 19.796], [0.141, 1.674, 19.796], [-4.934, 5.834, 20.968], [-1.856, 2.756, 20.968], [1.407, 6.021, 21.226], [-1.672, 9.1, 21.226]]}, "structure_relaxed_in_r2scan": {"lattice_angstrom": [[3.079, 6.157, 0.0], [-6.157, 6.157, 0.0], [-1.653, -1.63, 34.741]], "species": ["Ti", "Ti", "Ga", "Ga", "Ti", "Ti", "Ga", "Ga", "Ti", "Ti", "Ti", "Ti", "Ti", "Ti", "C", "C", "C", "C", "C", "C", "Si", "Si", "Si", "Si", "Si", "Si", "C", "C", "C", "C", "C", "C", "Si", "Si", "Si", "Si", "Si", "Si", "C", "C", "C", "C", "C", "C", "Si", "Si", "Si", "Si", "Si", "Si", "C", "C", "C", "C", "C", "C", "Si", "Si", "Si", "Si", "Si", "Si", "C", "C", "C", "C", "C", "C", "Si", "Si", "Si", "Si", "Si", "Si", "C", "C", "C", "C", "C", "C", "Si", "Si", "Si", "Si", "Si", "Si", "C", "C", "C", "C", "C", "C", "Si", "Si", "Si", "Si", "Si", "Si", "C", "C", "C", "C", "C", "C", "Si", "Si", "Si", "Si", "Si", "Si", "C", "C", "C", "C", "C", "C", "Si", "Si", "Si", "Si", "Si", "Si", "C", "C", "C", "C", "C", "C", "Ti", "Ti", "Ti", "Ti", "Ti", "Ti", "Ga", "Ga", "Ti", "Ti", "Ga", "Ga", "Ti", "Ti", "Ti", "Ti", "Ti", "Ti", "Ga", "Ga", "Ti", "Ti", "Ga", "Ga", "Ti", "Ti", "Ti", "Ti", "Ti", "Ti", "Ga", "Ga", "Ti", "Ti", "Ga", "Ga", "Ti", "Ti", "Ti", "Ti"], "cartesian_positions_angstrom": [[0.221, 7.913, -13.342], [-2.858, 10.992, -13.342], [-1.792, 8.976, -12.16], [1.286, 5.897, -12.16], [-4.614, 9.227, -11.886], [-1.536, 6.148, -11.886], [-4.399, 6.362, -11.87], [-1.321, 3.284, -11.87], [-0.03, 1.495, -10.342], [-3.108, 4.574, -10.342], [-3.055, 10.788, -10.355], [0.023, 7.709, -10.355], [-3.029, 7.729, -10.173], [0.049, 4.651, -10.173], [-1.536, 6.158, -9.445], [-4.615, 9.237, -9.445], [-1.549, 3.051, -9.356], [-4.628, 6.13, -9.356], [-1.526, 9.253, -9.327], [1.553, 6.175, -9.327], [-3.089, 6.115, -8.188], [-0.01, 3.037, -8.188], [-3.058, 9.285, -8.17], [0.02, 6.207, -8.17], [-0.006, 9.234, -8.167], [-0.006, -0.002, -8.167], [-3.08, 7.696, -7.107], [-0.001, 4.618, -7.107], [-3.074, 4.613, -7.06], [0.004, 1.535, -7.06], [-3.08, 10.784, -7.051], [-0.001, 7.706, -7.051], [-1.533, 4.617, -5.993], [1.532, 4.619, -5.99], [-4.612, 7.696, -5.993], [-1.546, 7.697, -5.99], [-4.616, 4.619, -5.977], [-1.537, 1.541, -5.977], [-1.536, 3.082, -4.899], [-1.539, 6.157, -4.903], [-1.542, 9.234, -4.899], [-4.614, 6.161, -4.899], [1.539, 3.079, -4.903], [1.536, 6.156, -4.899], [3.079, 6.157, -3.81], [0.0, 3.079, -3.81], [0.0, 6.157, -3.81], [0.0, 9.236, -3.81], [-3.079, 6.157, -3.81], [-3.079, 9.236, -3.81], [0.0, 1.539, -2.721], [0.0, 4.618, -2.721], [0.0, 7.696, -2.721], [-3.079, 4.618, -2.721], [-3.079, 7.696, -2.721], [-3.079, 10.775, -2.721], [-1.539, 10.775, -1.633], [-4.618, 7.696, -1.633], [1.539, 4.618, -1.633], [1.539, 7.696, -1.633], [-1.539, 4.618, -1.633], [-1.539, 7.696, -1.633], [-4.618, 6.157, -0.544], [1.539, 3.079, -0.544], [1.539, 6.157, -0.544], [-1.539, 3.079, -0.544], [-1.539, 6.157, -0.544], [-1.539, 9.236, -0.544], [0.0, 9.236, 0.544], [-3.079, 6.157, 0.544], [-3.079, 9.236, 0.544], [3.079, 6.157, 0.544], [0.0, 3.079, 0.544], [0.0, 6.157, 0.544], [-3.079, 4.618, 1.633], [-3.079, 7.696, 1.633], [-3.079, 10.775, 1.633], [0.0, 1.539, 1.633], [0.0, 4.618, 1.633], [0.0, 7.696, 1.633], [1.539, 7.696, 2.721], [-1.539, 4.618, 2.721], [-1.539, 7.696, 2.721], [-1.539, 10.775, 2.721], [-4.618, 7.696, 2.721], [1.539, 4.618, 2.721], [-1.539, 3.079, 3.81], [-1.539, 6.157, 3.81], [-1.539, 9.236, 3.81], [-4.618, 6.157, 3.81], [1.539, 3.079, 3.81], [1.539, 6.157, 3.81], [3.077, 6.158, 4.899], [-0.0, 3.076, 4.899], [-0.0, 6.156, 4.9], [-0.002, 9.236, 4.899], [-3.079, 6.153, 4.899], [-3.079, 9.234, 4.9], [-3.084, 7.69, 5.989], [-0.0, 7.698, 5.99], [-3.078, 10.777, 5.989], [-0.005, 4.612, 5.99], [-0.001, 1.538, 5.994], [-3.081, 4.615, 5.994], [-1.543, 7.69, 7.069], [1.536, 4.612, 7.069], [-1.543, 1.543, 7.081], [-4.622, 4.621, 7.082], [-4.619, 7.686, 7.084], [-1.541, 4.607, 7.084], [-1.552, 9.233, 8.144], [1.527, 6.155, 8.144], [-4.616, 9.226, 8.152], [-1.537, 6.147, 8.152], [-1.542, 3.075, 8.198], [-4.62, 6.154, 8.198], [-3.08, 9.235, 9.261], [-0.002, 6.156, 9.261], [-0.051, 9.211, 9.263], [3.028, 6.132, 9.263], [0.038, 3.083, 9.28], [-3.04, 6.162, 9.28], [-0.022, 7.677, 10.42], [-3.101, 10.756, 10.42], [-3.053, 7.698, 10.449], [0.026, 4.62, 10.449], [-0.004, 1.529, 10.539], [-3.082, 4.608, 10.539], [-1.577, 3.017, 11.27], [-4.655, 6.095, 11.27], [-1.554, 9.198, 11.45], [1.524, 6.119, 11.45], [-4.581, 9.256, 11.438], [-1.503, 6.177, 11.438], [-3.293, 7.466, 12.971], [-0.215, 4.387, 12.971], [-0.001, 1.526, 12.982], [-3.08, 4.605, 12.982], [0.253, 7.931, 13.257], [-2.826, 11.01, 13.257], [-1.76, 8.995, 14.443], [1.318, 5.917, 14.443], [-1.536, 6.153, 14.607], [1.542, 3.074, 14.607], [-1.339, 3.268, 14.945], [-4.417, 6.347, 14.945], [-3.352, 4.333, 16.067], [-0.273, 1.254, 16.067], [-3.113, 10.735, 16.282], [-0.034, 7.657, 16.282], [0.211, 4.828, 16.541], [-2.868, 7.907, 16.541], [-1.844, 5.852, 17.672], [1.235, 2.774, 17.672], [-4.677, 6.098, 17.922], [-1.599, 3.019, 17.922], [-1.352, 9.424, 18.171], [1.726, 6.345, 18.171], [-3.408, 10.449, 19.301], [-0.329, 7.37, 19.301], [-0.081, 4.54, 19.561], [-3.159, 7.619, 19.561], [-2.924, 4.788, 19.777], [0.154, 1.709, 19.777], [-4.938, 5.853, 20.896], [-1.86, 2.774, 20.896], [1.419, 6.046, 21.238], [-1.66, 9.124, 21.238]]}}], "notes_on_the_results": {"notes": ["at electron barriers under 0.02 eV the Fermi level is inside r²SCAN's own conduction band, whose electrons may hold the barrier up", "the search could add or remove atoms at the chemical potentials given, as if from a reservoir, and the interface energy includes what that gained; had the two crystals been their only source, with pure elements left over, the same cells would give 1.81 J/m², or less if those elements reacted in turn"]}, "run_times": ["structure search with the learned potential PET-MAD, 2 runs (168 to 220 atoms): 906 to 1,161 s each on 16 vCPUs (AMD EPYC, Intel Xeon).", "r²SCAN relaxation in our DFT code (168 atoms): 222 s on 16 vCPUs (Intel Xeon).", "r²SCAN single point in our DFT code (168 atoms): 819 s on 16 vCPUs (Intel Xeon)."]}